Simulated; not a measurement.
{"formula": "Hf2ZrNi9", "space_group": "P4/mmm", "property": "relaxed structure and formation energy", "method": {"name": "r²SCAN", "program": "dft", "known_error": "On alloys and other crystals with few anions or none in our tests, it missed measured formation enthalpies by 0.05 eV per atom and volumes by 1.5% on average. Its competing phases and elements may have used any of our builds. Put on one zero, their energies agreed within 0.13 meV per atom in nine of ten, but about one magnetic run in fifty ended in another state."}, "notes": ["A learned potential took the relaxation's first steps, and DFT finished it. No distortion of lower symmetry was looked for, except any that an order of spins or orbitals brings, so the crystal may be unstable against one.", "The values with spin–orbit coupling rest on a further run, with no atom moved. All the others leave it out.", "The hull is built from a list of measured and predicted phases of these elements, in the same method. Most of those were relaxed by a learned potential and then loosely by DFT, which in a few left the potential's cell as it was.", "In our tests the cohesive energies of 22 transition metals missed by 0.4 eV per atom on average, and a compound carries its elements' errors in proportion.", "The states at the Fermi level are averaged over about 0.1 eV.", "A label such as Ni1 counts that element's sites, in the structure's order.", "The formation energy is relative to hcp Hf, ω-Zr (lower in r²SCAN than its usual form) and ferromagnetic fcc Ni."], "values": {"formation_energy_eV_per_atom": -0.442, "energy_above_hull_meV_per_atom": 39, "cohesive_energy_eV_per_atom": 5.47, "band_gap_eV": 0.0, "states_at_fermi_level_per_eV_per_atom": 0.18, "unenhanced_sommerfeld_coefficient_mJ_per_K2_per_mol_of_atoms": 0.44, "density_g_per_cm3": 10.65, "volume_Å3_per_atom": 12.68, "magnetic_order": "none", "formation_energy_with_spin_orbit_eV_per_atom": -0.448, "band_gap_with_spin_orbit_eV": 0.0, "states_at_fermi_level_with_spin_orbit_per_eV_per_atom": 0.15, "dimensions_of_bonding": 3, "is_polar": false, "nearest_neighbours_Å": {"Hf–Ni": 2.61, "Ni–Ni": 2.61, "Zr–Ni": 2.62}, "neighbours": {"Hf": "12 Ni (8 at 2.61 and 4 at 2.62 Å) [cuboctahedron]", "Zr": "12 Ni (4 at 2.62 and 8 at 2.63 Å) [cuboctahedron]", "Ni1": "4 Zr at 2.62 Å and 8 Ni at 2.63 Å [cuboctahedron]", "Ni2": "8 Ni (4 at 2.61 and 4 at 2.62 Å) and 4 Hf at 2.61 Å [cuboctahedron]", "Ni3": "8 Ni at 2.61 Å and 4 Hf at 2.62 Å [cuboctahedron]", "Ni4": "2 Hf at 2.61 Å, 8 Ni (2 at 2.61, 4 at 2.62 and 2 at 2.63 Å) and 2 Zr at 2.63 Å [cuboctahedron]"}, "shortest_distances_of_other_pairs_Å": {"Hf–Hf": 3.69, "Zr–Zr": 3.7, "Hf–Zr": 3.71}, "lowest_mixture_of_other_formulas": [{"formula": "HfNi3", "space_group": "P6_3/mmc", "share_of_atoms": 0.667, "formation_energy_eV_per_atom": -0.501}, {"formula": "ZrNi3", "space_group": "P6_3/mmc", "share_of_atoms": 0.333, "formation_energy_eV_per_atom": -0.441, "structure_is_from": "the Materials Project"}], "energy_above_that_mixture_meV_per_atom": 39}, "structure": {"cell": {"a": 3.701, "c": 11.115}, "sites": [["Hf", "2g", 0, 0, 0.3338], ["Zr", "1a", 0, 0, 0], ["Ni", "1c", 0.5, 0.5, 0], ["Ni", "2e", 0, 0.5, 0.5], ["Ni", "2h", 0.5, 0.5, 0.3339], ["Ni", "4i", 0, 0.5, 0.1677]], "relaxed_in": "r²SCAN", "before_relaxation": {"source": "a calculated one from the Alexandria database", "space_group": "P4/mmm", "cell": {"a": 3.739, "c": 11.218}, "sites": [["Hf", "2g", 0, 0, 0.3341], ["Zr", "1a", 0, 0, 0], ["Ni", "1c", 0.5, 0.5, 0], ["Ni", "2e", 0, 0.5, 0.5], ["Ni", "2h", 0.5, 0.5, 0.3339], ["Ni", "4i", 0, 0.5, 0.1683]]}}, "notes_on_the_results": {"notes": ["Another structure of this formula, one built by analogy in space group R-3m, lies 38 meV per atom below the crystal. That structure has a formation energy of −0.480 eV per atom and 12.7 Å³ per atom, and is listed with 12 atoms in its primitive cell. On its own mesh of k-points, that structure's gap is zero in r²SCAN.", "No lower state came from starting with parallel spins."]}, "run_times": {"relaxation_and_ground_state": ["The learned potential PET-OMat, first guess at the structure, which DFT may not use (12 atoms): 10 s on 4 vCPUs (AMD EPYC).", "r²SCAN single point, 5 runs (12 atoms): from 10 s (196 k-points, light settings) to 41 s (588 k-points) on 4 vCPUs (Intel Xeon), summing to 1.8 min.", "r²SCAN relaxation (12 atoms, 256 k-points, 4 steps): 7 s on 16 vCPUs (AMD EPYC).", "r²SCAN single point with band energies (12 atoms, 288 k-points, bands at 149 k-points): 11 s on 16 vCPUs (AMD EPYC).", "r²SCAN single point with density of states (12 atoms, 128 k-points, 1,024-point k-mesh for the density of states): 22 s on 4 vCPUs (Intel Xeon).", "r²SCAN+SOC single point with density of states (12 atoms, 128 k-points, 1,024-point k-mesh for the density of states): 53 s on 16 vCPUs (Intel Xeon).", "Together these used 28 vCPU-minutes."]}}